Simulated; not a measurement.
{"formula": "Ca3PtAl3Ge2", "space_group": "P-62m", "property": "electric field gradients and quadrupole couplings", "method": {"name": "r²SCAN", "program": "our DFT code", "known_error": "In our tests on 74 crystals, 83 quadrupole couplings of various elements lay typically 10% from the measured ones, and within 25% four times in five, though small ones can be far off."}, "notes": ["The gradients are for atoms at rest. Vzz is the tensor's principal value of largest size. A coupling is the size of eQVzz/h, for the isotope's tabulated quadrupole moment Q (Stone, IAEA, INDC(NDS)-0833, 2021). The gradients are calculated with harder PAW data than usual, which can change the gradients at elements other than Pt by about a tenth.", "Spin–orbit coupling is left out, which can move the gradients at and beside Pt. In our tests it moved some heavy elements' by next to nothing, and Bi's in Bi₂Se₃ by over half.", "The gradient at Pt is what is left of large parts that cancel. In our repeats of gradients over 0.3 × 10²¹ V/m² that passed our other checks, our DFT code's and VASP's sizes differed by over a quarter at 3 of 36 sites of Pd and 12 of 55 of Pt."], "caution": "Some of these results are doubtful; see the notes after them.", "structure": {"cell": {"a": 6.96, "c": 4.338}, "sites": [["Ca", "3f", 0.4254, 0, 0], ["Pt", "1a", 0, 0, 0], ["Al", "3g", 0.7699, 0, 0.5], ["Ge", "2d", "1/3", "2/3", 0.5]], "relaxed_in": "r²SCAN", "starting_structure": "a calculated one from the Open Quantum Materials Database"}, "values": {"sites": {"Ca": {"Vzz_1e21_V_per_m2": -0.56, "asymmetry": 0.79, "isotope": "43Ca", "quadrupole_coupling_size_MHz": 0.551, "highest_NQR_line_MHz": 0.11}, "Al": {"Vzz_1e21_V_per_m2": -2.06, "asymmetry": 0.51, "isotope": "27Al", "quadrupole_coupling_size_MHz": 7.31, "highest_NQR_line_MHz": 2.1}, "Ge": {"Vzz_1e21_V_per_m2": -14.4, "asymmetry": 0.0, "isotope": "73Ge", "quadrupole_coupling_size_MHz": 68.5, "highest_NQR_line_MHz": 11.4}}}, "ground_state": {"method": "r²SCAN", "program": "our DFT code", "energy_above_hull_meV_per_atom": 6, "magnetic_order": "none"}, "notes_on_the_results": {"notes": ["At Pt, a coarser mesh of k-points changes the gradient by 13%.", "By Löwdin's projections, Pt's d orbitals hold 9.00 electrons, and dxy + dx²−y² − (dxz + dyz)/2 − dz² is +0.15, with z along the axis of Vzz. These counts move charge from anions to cations, so they compare only between sites with like neighbours, and to about 0.03 electron. A positive imbalance makes Vzz more positive, but uneven p orbitals, which aren't counted, often outweigh it.", "At Ca, Al and Ge, a coarser mesh of k-points may change the gradient by up to a quarter, or by 0.04 × 10²¹ V/m² where it is small."]}, "run_times": {"this_property": ["Our DFT code, r²SCAN single point with electric field gradients (9 atoms, 2,736 k-points, 800 eV cutoff): 41 s on 16 vCPUs (AMD EPYC).", "Our DFT code, r²SCAN single point with electric field gradients (9 atoms, 1,215 k-points, 800 eV cutoff): 76 s on 4 vCPUs (AMD EPYC).", "Our DFT code, r²SCAN single point (9 atoms, 588 k-points): 21 s on 4 vCPUs (AMD EPYC).", "Together these used 17 vCPU-minutes."]}}